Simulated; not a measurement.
{"formula": "CsTl2MnBr5", "space_group": "I4/mcm", "property": "altermagnetism and spin splitting", "method": {"name": "r²SCAN+U+rVV10 (U = 1.7 eV on Mn)", "program": "dft", "known_error": "Its classing of a given order agreed with a second analysis for all 137 antiferromagnets in our tests, so it is as sure as the calculated order and structure."}, "notes": ["The values leave out spin–orbit coupling.", "The remaining notes are on the crystal's structure and ground state.", "In our tests on five chlorides and bromides, the gap in r²SCAN with a U was up to 1.5 eV too narrow.", "With spin–orbit coupling a gap in r²SCAN+U+rVV10 is usually too narrow, so it needn't be nearer the real one than the gap without.", "r²SCAN+U+rVV10 can choose the wrong magnetic order, or give one to a crystal that really has none."], "values": {"is_altermagnet": false, "largest_spin_moment_within_a_sphere_μB": 4.4}, "structure": {"cell": {"a": 8.842, "c": 15.357}, "sites": [["Cs", "4a", 0, 0, 0.25], ["Tl", "8h", 0.1552, 0.6552, 0], ["Mn", "4b", 0, 0.5, 0.25], ["Br", "4c", 0, 0, 0], ["Br", "16l", 0.1548, 0.6548, 0.353]], "relaxed_in": "r²SCAN+U+rVV10 (U = 1.7 eV on Mn)", "starting_structure": "a calculated one from the Alexandria database"}, "ground_state": {"method": "r²SCAN+U+rVV10", "program": "dft", "energy_above_hull_meV_per_atom": 23, "magnetic_order": "antiferromagnetic"}, "notes_on_the_results": {"notes": ["In the calculated order, spins are opposed in all of the Mn–Mn pairs at 6.25 Å and in all at 7.68 Å. The real crystal's pattern can be another.", "It isn't an altermagnet, since an inversion takes one spin's atoms to the other's, which makes the two spins' bands the same at every k-point. None of the orders that were searched is one."]}}